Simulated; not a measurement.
{"formula": "(H3O)HSO4", "space_group": "P2_1/c", "property": "electric field gradients and quadrupole couplings", "method": {"name": "r²SCAN+rVV10", "program": "dft", "known_error": "In our tests on 74 crystals, 83 quadrupole couplings of various elements lay typically 10% from the measured ones, and within 25% four times in five, though small ones can be far off."}, "notes": ["The gradients are for atoms at rest. Vzz is the tensor's principal value of largest size. A coupling is the size of eQVzz/h, for the isotope's tabulated quadrupole moment Q (Stone, IAEA, INDC(NDS)-0833, 2021). A site's number counts its element's sites in the structure's order.", "Our tests had no ²H. Where water or a CH₃, NH₃ or NH₄ group turns, a measured coupling is an average, and can be far smaller.", "The remaining notes are on the crystal's structure and ground state.", "In a crystal of molecules, the gap in r²SCAN+rVV10 was typically 35 to 45% narrower than by G₀W₀ in our tests."], "caution": "Some of these results are doubtful; see the notes after them.", "structure": {"cell": {"a": 6.944, "b": 6.917, "c": 8.005, "beta": 106.19}, "sites": [["H", "4e", 0.0932, 0.1834, 0.104], ["H", "4e", 0.2313, 0.6656, 0.795], ["H", "4e", 0.2769, 0.6163, 0.2252], ["H", "4e", 0.4073, 0.6933, 0.4177], ["S", "4e", 0.2494, 0.1557, 0.4569], ["O", "4e", 0.0559, 0.2408, 0.4926], ["O", "4e", 0.1713, 0.0638, 0.2852], ["O", "4e", 0.2701, 0.6973, 0.328], ["O", "4e", 0.3385, 0.0145, 0.5904], ["O", "4e", 0.3841, 0.1834, 0.9545]], "relaxed_in": "r²SCAN+rVV10", "starting_structure": "a measured one from the Crystallography Open Database"}, "values": {"sites": {"H1": {"Vzz_1e21_V_per_m2": 2.66, "asymmetry": 0.15, "isotope": "2H", "quadrupole_coupling_size_MHz": 0.184, "highest_NQR_line_MHz": 0.145}, "H2": {"Vzz_1e21_V_per_m2": 2.66, "asymmetry": 0.16, "isotope": "2H", "quadrupole_coupling_size_MHz": 0.184, "highest_NQR_line_MHz": 0.145}, "H3": {"Vzz_1e21_V_per_m2": 2.47, "asymmetry": 0.13, "isotope": "2H", "quadrupole_coupling_size_MHz": 0.171, "highest_NQR_line_MHz": 0.134}, "H4": {"Vzz_1e21_V_per_m2": 2.1, "asymmetry": 0.16, "isotope": "2H", "quadrupole_coupling_size_MHz": 0.145, "highest_NQR_line_MHz": 0.115}, "S": {"Vzz_1e21_V_per_m2": 4.25, "asymmetry": 0.27, "isotope": "33S", "quadrupole_coupling_size_MHz": 7.13, "highest_NQR_line_MHz": 3.61}, "O1": {"Vzz_1e21_V_per_m2": 14.7, "asymmetry": 0.9, "Vzz_axis": "at 49° to the line to its nearest atom, an H", "isotope": "17O", "quadrupole_coupling_size_MHz": 9.08, "highest_NQR_line_MHz": 2.44}, "O2": {"Vzz_1e21_V_per_m2": 13.5, "asymmetry": 0.24, "Vzz_axis": "towards a neighbouring S", "isotope": "17O", "quadrupole_coupling_size_MHz": 8.33, "highest_NQR_line_MHz": 2.47}, "O3": {"Vzz_1e21_V_per_m2": -13.4, "asymmetry": 0.11, "Vzz_axis": "at 73° to the line to its nearest atom, an H", "isotope": "17O", "quadrupole_coupling_size_MHz": 8.29, "highest_NQR_line_MHz": 2.48}, "O4": {"Vzz_1e21_V_per_m2": 13.4, "asymmetry": 0.12, "Vzz_axis": "towards a neighbouring S", "isotope": "17O", "quadrupole_coupling_size_MHz": 8.32, "highest_NQR_line_MHz": 2.49}, "O5": {"Vzz_1e21_V_per_m2": 13.1, "asymmetry": 0.09, "Vzz_axis": "towards a neighbouring S", "isotope": "17O", "quadrupole_coupling_size_MHz": 8.09, "highest_NQR_line_MHz": 2.42}}}, "ground_state": {"method": "r²SCAN+rVV10", "program": "dft", "energy_above_hull_meV_per_atom": 0, "magnetic_order": "none"}, "notes_on_the_results": {"notes": ["By Löwdin's projections, O1's p orbital along the axis of Vzz holds 1.39 electrons, and the two across it 1.79 each on average; O2's p orbital along the axis of Vzz holds 1.44 electrons, and the two across it 1.78 each on average; O4's p orbital along the axis of Vzz holds 1.44 electrons, and the two across it 1.78 each on average. These counts move charge from anions to cations, so they compare only between sites with like neighbours, and to about 0.03 electron. In our tests such counts followed large changes of a gradient, but not always those of about 10%.", "Where the asymmetry is near 1, Vzz's sign and axis say little."]}, "run_times": {"this_property": ["r²SCAN+rVV10 single point with electric field gradients (40 atoms, 120 k-points): 14 s on 16 vCPUs (AMD EPYC).", "r²SCAN+rVV10 single point (40 atoms, 120 k-points): 25 s on 16 vCPUs (AMD EPYC).", "Together these used 10 vCPU-minutes."]}}